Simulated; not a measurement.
{"material": "amorphous Hf₀.₇Al₀.₃O₁.₅₉N₀.₁₈ on SiGe", "family": "amorphous insulators on silicon, germanium and other cubic channels", "design": {"channel": "SiGe", "host": "Hf", "guest": "Al", "share": 0.3, "nitrogen": 0.1}, "what": "one periodic stack of amorphous Hf₀.₇Al₀.₃O₁.₅₉N₀.₁₈ and SiGe(001), with two interfaces", "formula": "Al13Hf31Ge44N9O84Si44", "method": "A stack is periodic, with two abrupt interfaces on SiGe(001), and has no native oxide, interlayer, hydrogen or fixed charge. The insulator has just enough extra anions to take the electrons of the faces' cut bonds. The channel is an unstrained, ordered cell of eight atoms, and not a random alloy. The insulator was melted and quenched between the faces by the learned potential PET-MAD, with every mass set to 25 u, under restraints that keep the channel whole, its back bonds free of anions, the anions apart and the film unpolarised. Then r²SCAN relaxed it for up to about eight steps at one k-point, with the channel's inner planes held, and lined up the two sides by the potentials at their atoms. The insulator's edges are medians over 6 cells of the glass alone, which PET-MAD quenched and r²SCAN relaxed. They are from PBE0 with 1/ε∞ of exact exchange, in one snapshot of PET-MAD's zero-point and 300 K vibrations. The channel's edges are HSE06's at r²SCAN's lattice, with the valence edge raised as spin–orbit coupling raises r²SCAN's. The code is our DFT code, but for the channel's lattice and spin–orbit shift and the glass's ε∞, which are VASP's.", "check_against_measurements": {"summary": "This method failed its check, against internal photoemission from one group on 12 channels and photoemission from seven groups on silicon. Between channels, a change in the insulator's conduction edge over the channel's valence edge was 0.68 eV off (root mean square), where 0.5 was allowed and predicting no change gives 0.70. A change of insulator was 0.69 eV off for electrons, against 0.64, and 0.87 for holes, against 0.92. Without silica, both were about twice as far off as predicting no change. Against internal photoemission, the conduction edges of insulators other than silica lay 0.5 eV too low on silicon, on average, and 0.5 eV too high on germanium. Barriers for holes were 0.7 eV too high on average, and Al₂O₃'s and HfO₂'s on silicon 0.9 to 2.3 eV too high. Nine of the alloy channels weren't compared, SiGe among them. The channel's gap, which the barrier for electrons subtracts, is unchecked, as are the density, the permittivity and the bonds.", "properties": {}}, "caveats": ["The potential feels no long-range field, and it sets where the ions near the interface end up, and so the interface's dipole. Melting eight pairs again in r²SCAN moved their mean barriers by up to 0.7 eV, and the standard errors leave that out.", "A stack has a gap if r²SCAN gives it over 0.3 eV at its one k-point. The others are averaged in, and the mean is unsound if they are the majority.", "By our own rule, a cell is partly crystallised if its cations' strongest Bragg peak is over half a perfect crystal's. Glassy ones have 0.15 to 0.4 of it, and some lie between.", "The hybrid's gaps of these glasses can miss those of real films by about 2 eV either way. Silica's is 9.9 eV against a measured 8.9 (Afanas'ev and Stesmans, 2000)."], "this_stack": {"electron_barrier_ev": 2.15, "hole_barrier_ev": 2.435, "r2scan_gap_at_one_k_point_ev": 0.405}, "mean_of_all_stacks": {"electron_barrier_ev": 1.934, "hole_barrier_ev": 2.651, "percent_with_a_gap": 100.0}, "partly_crystallised": false, "strongest_bragg_peak_of_the_cations": 0.262, "mean_atom_of_the_channel_faces": {"bonds_to_insulator_anions": 1.938, "bonds_to_insulator_cations": 0.125, "bonds_along_the_face": 0.0, "share_with_under_four_bonds": 0.062}, "largest_force_left_ev_angstrom": 0.059, "quench_ps": 13.8, "structure_from_learned_potential": {"lattice_angstrom": [[11.106, 0.0, 0.0], [0.0, 11.106, 0.0], [0.0, 0.0, 30.919]], "sites_fractional": [["Si", 0.0354, 0.0228, 0.4472], ["Ge", 0.2282, 0.2541, 0.4458], ["Si", 0.9873, 0.4777, 0.4492], ["Ge", 0.2818, 0.742, 0.4437], ["Si", 0.4873, 0.9616, 0.4511], ["Ge", 0.7836, 0.2804, 0.4524], ["Si", 0.5464, 0.5074, 0.452], ["Ge", 0.7426, 0.7461, 0.4589], ["Si", 0.113, 0.3774, 0.3989], ["Ge", 0.3854, 0.1242, 0.4094], ["Si", 0.1321, 0.8729, 0.4047], ["Ge", 0.3988, 0.6026, 0.4021], ["Si", 0.6387, 0.375, 0.4031], ["Ge", 0.8849, 0.1264, 0.4057], ["Si", 0.6256, 0.8663, 0.4039], ["Ge", 0.8818, 0.6312, 0.4078], ["Si", 0.9992, 0.2467, 0.3571], ["Ge", 0.2542, 0.0046, 0.3607], ["Si", 0.0058, 0.7503, 0.3609], ["Ge", 0.2479, 0.5007, 0.3587], ["Si", 0.5068, 0.2492, 0.3618], ["Ge", 0.7473, 0.0024, 0.3616], ["Si", 0.5044, 0.747, 0.3584], ["Ge", 0.7547, 0.5073, 0.3595], ["Si", 0.1223, 0.125, 0.3143], ["Ge", 0.3778, 0.375, 0.3143], ["Si", 0.1223, 0.625, 0.3143], ["Ge", 0.3778, 0.875, 0.3143], ["Si", 0.6223, 0.125, 0.3143], ["Ge", 0.8778, 0.375, 0.3143], ["Si", 0.6223, 0.625, 0.3143], ["Ge", 0.8778, 0.875, 0.3143], ["Si", 0.0027, 0.0, 0.2694], ["Ge", 0.2472, 0.25, 0.2694], ["Si", 0.0027, 0.5, 0.2694], ["Ge", 0.2472, 0.75, 0.2694], ["Si", 0.5027, 0.0, 0.2694], ["Ge", 0.7472, 0.25, 0.2694], ["Si", 0.5027, 0.5, 0.2694], ["Ge", 0.7472, 0.75, 0.2694], ["Si", 0.1223, 0.375, 0.2245], ["Ge", 0.3778, 0.125, 0.2245], ["Si", 0.1223, 0.875, 0.2245], ["Ge", 0.3778, 0.625, 0.2245], ["Si", 0.6223, 0.375, 0.2245], ["Ge", 0.8778, 0.125, 0.2245], ["Si", 0.6223, 0.875, 0.2245], ["Ge", 0.8778, 0.625, 0.2245], ["Si", 0.0027, 0.25, 0.1796], ["Ge", 0.2472, 0.0, 0.1796], ["Si", 0.0027, 0.75, 0.1796], ["Ge", 0.2472, 0.5, 0.1796], ["Si", 0.5027, 0.25, 0.1796], ["Ge", 0.7472, 0.0, 0.1796], ["Si", 0.5027, 0.75, 0.1796], ["Ge", 0.7472, 0.5, 0.1796], ["Si", 0.1223, 0.125, 0.1347], ["Ge", 0.3778, 0.375, 0.1347], ["Si", 0.1223, 0.625, 0.1347], ["Ge", 0.3778, 0.875, 0.1347], ["Si", 0.6223, 0.125, 0.1347], ["Ge", 0.8778, 0.375, 0.1347], ["Si", 0.6223, 0.625, 0.1347], ["Ge", 0.8778, 0.875, 0.1347], ["Si", 0.0055, 0.999, 0.0883], ["Ge", 0.2456, 0.2519, 0.088], ["Si", 0.0072, 0.5, 0.0887], ["Ge", 0.242, 0.7517, 0.0859], ["Si", 0.5004, 0.0076, 0.0888], ["Ge", 0.7481, 0.2434, 0.087], ["Si", 0.5002, 0.5014, 0.0888], ["Ge", 0.7427, 0.7512, 0.0913], ["Si", 0.1305, 0.3808, 0.0407], ["Ge", 0.3812, 0.1381, 0.0417], ["Si", 0.1183, 0.8841, 0.0381], ["Ge", 0.3765, 0.6233, 0.0423], ["Si", 0.6146, 0.3706, 0.0446], ["Ge", 0.8872, 0.1198, 0.0406], ["Si", 0.6181, 0.8754, 0.0467], ["Ge", 0.8747, 0.6288, 0.0488], ["Si", 0.9918, 0.2714, 0.9985], ["Ge", 0.2804, 0.0042, 0.9866], ["Si", 0.9752, 0.7603, 0.0018], ["Ge", 0.2721, 0.4893, 0.9894], ["Si", 0.4853, 0.274, 0.9939], ["Ge", 0.7656, 0.9668, 0.999], ["Si", 0.473, 0.7796, 0.0031], ["Ge", 0.7652, 0.4792, 0.006], ["O", 0.2147, 0.5965, 0.7514], ["O", 0.7213, 0.9764, 0.9431], ["O", 0.9612, 0.7933, 0.8949], ["Hf", 0.3483, 0.9826, 0.6583], ["Hf", 0.9875, 0.9441, 0.8532], ["O", 0.615, 0.2734, 0.7119], ["O", 0.0501, 0.2272, 0.6554], ["O", 0.2011, 0.1588, 0.7786], ["O", 0.6128, 0.4351, 0.7898], ["N", 0.8714, 0.3628, 0.9923], ["O", 0.1272, 0.1298, 0.4619], ["Hf", 0.3305, 0.844, 0.5384], ["O", 0.8861, 0.6523, 0.6554], ["O", 0.955, 0.2813, 0.5748], ["Hf", 0.7918, 0.9393, 0.6137], ["Hf", 0.1656, 0.1712, 0.7073], ["Hf", 0.1791, 0.1835, 0.8444], ["O", 0.3063, 0.5669, 0.6545], ["Hf", 0.9481, 0.3665, 0.6823], ["O", 0.6978, 0.2137, 0.4923], ["O", 0.422, 0.4467, 0.725], ["O", 0.3046, 0.0163, 0.5227], ["O", 0.7242, 0.7682, 0.5856], ["O", 0.4689, 0.8587, 0.6767], ["Hf", 0.635, 0.1055, 0.5399], ["Hf", 0.8802, 0.3616, 0.9254], ["Hf", 0.967, 0.4411, 0.5416], ["N", 0.2733, 0.8445, 0.8081], ["O", 0.5622, 0.633, 0.6292], ["O", 0.8324, 0.4885, 0.7172], ["Hf", 0.7385, 0.3635, 0.7494], ["Hf", 0.0722, 0.9094, 0.6943], ["O", 0.3862, 0.8571, 0.4652], ["O", 0.9529, 0.6018, 0.7822], ["Hf", 0.0469, 0.6275, 0.6221], ["Hf", 0.6178, 0.8684, 0.7171], ["O", 0.6818, 0.2072, 0.7915], ["Hf", 0.9817, 0.2301, 0.7761], ["O", 0.3928, 0.5012, 0.5679], ["O", 0.4931, 0.887, 0.7696], ["O", 0.5311, 0.1902, 0.9542], ["Al", 0.9477, 0.9908, 0.5405], ["O", 0.0112, 0.8523, 0.8029], ["O", 0.0742, 0.5044, 0.669], ["Hf", 0.387, 0.4402, 0.9084], ["O", 0.3637, 0.873, 0.9995], ["O", 0.2808, 0.3003, 0.6878], ["Hf", 0.1296, 0.7185, 0.7893], ["O", 0.0998, 0.7895, 0.6425], ["O", 0.9847, 0.4929, 0.8977], ["O", 0.1725, 0.8049, 0.5625], ["O", 0.905, 0.9429, 0.6722], ["O", 0.0404, 0.6679, 0.9701], ["O", 0.0092, 0.0759, 0.7263], ["O", 0.9457, 0.8798, 0.5831], ["Al", 0.4321, 0.5407, 0.623], ["O", 0.7286, 0.7405, 0.7376], ["O", 0.0702, 0.059, 0.5672], ["O", 0.8617, 0.3563, 0.7994], ["Al", 0.8109, 0.2554, 0.6062], ["Hf", 0.3035, 0.1845, 0.5385], ["O", 0.4581, 0.1193, 0.7455], ["Hf", 0.1026, 0.6478, 0.9099], ["O", 0.4774, 0.7551, 0.5543], ["Hf", 0.4607, 0.2902, 0.6786], ["O", 0.8653, 0.8381, 0.9756], ["O", 0.08, 0.3383, 0.8251], ["O", 0.4635, 0.8168, 0.8641], ["Hf", 0.8818, 0.6627, 0.7251], ["O", 0.7706, 0.469, 0.8635], ["Al", 0.8536, 0.0882, 0.6956], ["N", 0.2538, 0.3296, 0.4978], ["O", 0.4998, 0.3927, 0.6278], ["O", 0.0713, 0.5201, 0.491], ["O", 0.9727, 0.9567, 0.4872], ["O", 0.7052, 0.0305, 0.723], ["O", 0.4351, 0.1325, 0.6525], ["O", 0.1268, 0.5046, 0.5711], ["Al", 0.1025, 0.9068, 0.5979], ["O", 0.1432, 0.0212, 0.8753], ["O", 0.4559, 0.6356, 0.7956], ["O", 0.8073, 0.0477, 0.5531], ["Hf", 0.2387, 0.4833, 0.7048], ["Hf", 0.3378, 0.0113, 0.774], ["Al", 0.6115, 0.1423, 0.7472], ["Hf", 0.543, 0.8185, 0.6092], ["N", 0.2449, 0.5374, 0.9322], ["O", 0.6766, 0.2574, 0.5779], ["O", 0.7049, 0.7249, 0.899], ["O", 0.4764, 0.2168, 0.5449], ["O", 0.5031, 0.4423, 0.4954], ["N", 0.7901, 0.2308, 0.8932], ["Hf", 0.9712, 0.4843, 0.8323], ["Hf", 0.294, 0.9098, 0.8751], ["O", 0.021, 0.2507, 0.947], ["O", 0.2143, 0.7858, 0.9058], ["N", 0.8578, 0.2424, 0.7219], ["O", 0.9948, 0.1162, 0.8253], ["O", 0.295, 0.2835, 0.8837], ["Hf", 0.4461, 0.161, 0.8962], ["Hf", 0.745, 0.6076, 0.6088], ["O", 0.345, 0.0238, 0.9284], ["O", 0.0858, 0.3313, 0.7327], ["O", 0.5198, 0.3303, 0.8756], ["O", 0.7436, 0.4979, 0.9472], ["Al", 0.692, 0.5623, 0.8996], ["Al", 0.54, 0.7312, 0.9024], ["Hf", 0.5513, 0.388, 0.5577], ["O", 0.5288, 0.5704, 0.8957], ["O", 0.6152, 0.9819, 0.5903], ["Al", 0.4874, 0.5068, 0.7707], ["O", 0.6297, 0.6234, 0.457], ["O", 0.6862, 0.8558, 0.6581], ["O", 0.0397, 0.7596, 0.7271], ["Al", 0.4302, 0.7819, 0.8073], ["O", 0.9138, 0.5816, 0.5763], ["O", 0.3714, 0.9068, 0.6009], ["Al", 0.731, 0.0787, 0.8975], ["Hf", 0.2547, 0.5034, 0.5249], ["O", 0.8146, 0.9598, 0.8729], ["O", 0.2237, 0.2386, 0.5898], ["O", 0.8286, 0.3905, 0.6354], ["Al", 0.8154, 0.8384, 0.9148], ["O", 0.5559, 0.0028, 0.4938], ["O", 0.1608, 0.0066, 0.6409], ["O", 0.8141, 0.1232, 0.6387], ["O", 0.5244, 0.7529, 0.9563], ["O", 0.3483, 0.0806, 0.8404], ["Al", 0.079, 0.1904, 0.6], ["O", 0.5943, 0.102, 0.8699], ["N", 0.3998, 0.3842, 0.9703], ["N", 0.89, 0.388, 0.4785], ["Hf", 0.6803, 0.3032, 0.8472], ["N", 0.2428, 0.9917, 0.7166], ["O", 0.2761, 0.6714, 0.4967], ["O", 0.112, 0.6128, 0.8426], ["O", 0.6877, 0.4982, 0.5627]]}, "structure_after_r2scan": {"lattice_angstrom": [[11.106, 0.0, 0.0], [0.0, 11.106, 0.0], [0.0, 0.0, 30.919]], "sites_fractional": [["Si", 0.0313, 0.0231, 0.4493], ["Ge", 0.2227, 0.2555, 0.4481], ["Si", 0.9808, 0.4776, 0.4505], ["Ge", 0.2778, 0.7447, 0.4455], ["Si", 0.4856, 0.9598, 0.4532], ["Ge", 0.7789, 0.2791, 0.4537], ["Si", 0.5426, 0.5064, 0.453], ["Ge", 0.7371, 0.743, 0.4674], ["Si", 0.1107, 0.379, 0.3996], ["Ge", 0.383, 0.1243, 0.4108], ["Si", 0.1284, 0.8729, 0.4059], ["Ge", 0.395, 0.6055, 0.4037], ["Si", 0.6361, 0.3742, 0.4036], ["Ge", 0.8808, 0.1254, 0.4064], ["Si", 0.629, 0.8628, 0.4059], ["Ge", 0.8744, 0.6365, 0.4089], ["Si", 0.9973, 0.2459, 0.3583], ["Ge", 0.2528, 0.0034, 0.3618], ["Si", 0.0037, 0.7489, 0.3613], ["Ge", 0.2477, 0.5005, 0.3592], ["Si", 0.5051, 0.2484, 0.3622], ["Ge", 0.7449, 1.0, 0.3619], ["Si", 0.5054, 0.7482, 0.3599], ["Ge", 0.7543, 0.5068, 0.3606], ["Si", 0.1223, 0.125, 0.3143], ["Ge", 0.3778, 0.375, 0.3143], ["Si", 0.1223, 0.625, 0.3143], ["Ge", 0.3778, 0.875, 0.3143], ["Si", 0.6223, 0.125, 0.3143], ["Ge", 0.8778, 0.375, 0.3143], ["Si", 0.6223, 0.625, 0.3143], ["Ge", 0.8778, 0.875, 0.3143], ["Si", 0.0027, 0.0, 0.2694], ["Ge", 0.2472, 0.25, 0.2694], ["Si", 0.0027, 0.5, 0.2694], ["Ge", 0.2472, 0.75, 0.2694], ["Si", 0.5027, 0.0, 0.2694], ["Ge", 0.7472, 0.25, 0.2694], ["Si", 0.5027, 0.5, 0.2694], ["Ge", 0.7472, 0.75, 0.2694], ["Si", 0.1223, 0.375, 0.2245], ["Ge", 0.3778, 0.125, 0.2245], ["Si", 0.1223, 0.875, 0.2245], ["Ge", 0.3778, 0.625, 0.2245], ["Si", 0.6223, 0.375, 0.2245], ["Ge", 0.8778, 0.125, 0.2245], ["Si", 0.6223, 0.875, 0.2245], ["Ge", 0.8778, 0.625, 0.2245], ["Si", 0.0027, 0.25, 0.1796], ["Ge", 0.2472, 0.0, 0.1796], ["Si", 0.0027, 0.75, 0.1796], ["Ge", 0.2472, 0.5, 0.1796], ["Si", 0.5027, 0.25, 0.1796], ["Ge", 0.7472, 0.0, 0.1796], ["Si", 0.5027, 0.75, 0.1796], ["Ge", 0.7472, 0.5, 0.1796], ["Si", 0.1223, 0.125, 0.1347], ["Ge", 0.3778, 0.375, 0.1347], ["Si", 0.1223, 0.625, 0.1347], ["Ge", 0.3778, 0.875, 0.1347], ["Si", 0.6223, 0.125, 0.1347], ["Ge", 0.8778, 0.375, 0.1347], ["Si", 0.6223, 0.625, 0.1347], ["Ge", 0.8778, 0.875, 0.1347], ["Si", 0.0033, 0.0005, 0.0888], ["Ge", 0.2435, 0.2536, 0.0889], ["Si", 0.0054, 0.5006, 0.0894], ["Ge", 0.2418, 0.7523, 0.0865], ["Si", 0.4985, 0.0089, 0.0893], ["Ge", 0.7473, 0.2448, 0.0876], ["Si", 0.4986, 0.5016, 0.0895], ["Ge", 0.7416, 0.753, 0.0927], ["Si", 0.1268, 0.3799, 0.0413], ["Ge", 0.3796, 0.1421, 0.0427], ["Si", 0.1154, 0.8839, 0.0389], ["Ge", 0.3754, 0.623, 0.0427], ["Si", 0.6128, 0.3716, 0.0454], ["Ge", 0.8856, 0.1217, 0.0409], ["Si", 0.6176, 0.876, 0.048], ["Ge", 0.8722, 0.6304, 0.0505], ["Si", 0.9861, 0.2745, 0.9992], ["Ge", 0.278, 0.004, 0.9906], ["Si", 0.9708, 0.7617, 0.0036], ["Ge", 0.2677, 0.4889, 0.9916], ["Si", 0.4821, 0.2769, 0.9953], ["Ge", 0.7633, 0.9685, 0.0015], ["Si", 0.4717, 0.7826, 0.0055], ["Ge", 0.7627, 0.4822, 0.0086], ["O", 0.2054, 0.6021, 0.7526], ["O", 0.7193, 0.9802, 0.9458], ["O", 0.955, 0.8014, 0.8979], ["Hf", 0.3392, 0.9884, 0.6608], ["Hf", 0.9763, 0.9498, 0.8548], ["O", 0.6023, 0.2788, 0.7154], ["O", 0.043, 0.2341, 0.6573], ["O", 0.1935, 0.1631, 0.7815], ["O", 0.6025, 0.44, 0.7927], ["N", 0.8669, 0.366, 0.9941], ["O", 0.1204, 0.1328, 0.4634], ["Hf", 0.3196, 0.8444, 0.5411], ["O", 0.8761, 0.6587, 0.6566], ["O", 0.9491, 0.2847, 0.5764], ["Hf", 0.7842, 0.9435, 0.6168], ["Hf", 0.1584, 0.1793, 0.7095], ["Hf", 0.1692, 0.1859, 0.8468], ["O", 0.301, 0.5764, 0.6547], ["Hf", 0.94, 0.3739, 0.684], ["O", 0.6926, 0.2087, 0.4928], ["O", 0.4163, 0.4568, 0.7263], ["O", 0.2931, 0.0155, 0.5242], ["O", 0.7148, 0.776, 0.5878], ["O", 0.4606, 0.8662, 0.6788], ["Hf", 0.6285, 0.1071, 0.5419], ["Hf", 0.8715, 0.3669, 0.9266], ["Hf", 0.9588, 0.4457, 0.5438], ["N", 0.2626, 0.8477, 0.8115], ["O", 0.5551, 0.6391, 0.6318], ["O", 0.8245, 0.4944, 0.719], ["Hf", 0.7296, 0.3707, 0.7514], ["Hf", 0.0628, 0.917, 0.6974], ["O", 0.3829, 0.8575, 0.467], ["O", 0.945, 0.6068, 0.7839], ["Hf", 0.0371, 0.6368, 0.6229], ["Hf", 0.6099, 0.8741, 0.7199], ["O", 0.6766, 0.2129, 0.7941], ["Hf", 0.9716, 0.2354, 0.778], ["O", 0.3836, 0.5045, 0.5684], ["O", 0.4819, 0.883, 0.7714], ["O", 0.5255, 0.1894, 0.9564], ["Al", 0.9403, 0.9924, 0.5431], ["O", 0.0014, 0.8557, 0.8053], ["O", 0.0656, 0.5138, 0.6704], ["Hf", 0.3783, 0.4432, 0.9099], ["O", 0.3598, 0.8743, 0.006], ["O", 0.273, 0.3107, 0.6916], ["Hf", 0.1193, 0.7226, 0.7908], ["O", 0.0894, 0.7956, 0.6464], ["O", 0.977, 0.4982, 0.8991], ["O", 0.1639, 0.8022, 0.5674], ["O", 0.8946, 0.9493, 0.6755], ["O", 0.0313, 0.6683, 0.9713], ["O", 0.0005, 0.0841, 0.7286], ["O", 0.9384, 0.8824, 0.5863], ["Al", 0.4255, 0.548, 0.6227], ["O", 0.7206, 0.7463, 0.7402], ["O", 0.0623, 0.0614, 0.5701], ["O", 0.8526, 0.3642, 0.8014], ["Al", 0.804, 0.2585, 0.6074], ["Hf", 0.2956, 0.184, 0.5403], ["O", 0.4529, 0.118, 0.7521], ["Hf", 0.097, 0.6504, 0.9117], ["O", 0.4652, 0.7566, 0.5583], ["Hf", 0.4528, 0.3017, 0.6804], ["O", 0.86, 0.84, 0.9787], ["O", 0.0723, 0.3422, 0.8272], ["O", 0.454, 0.8205, 0.8662], ["Hf", 0.8733, 0.6692, 0.7266], ["O", 0.7607, 0.4707, 0.8675], ["Al", 0.8437, 0.095, 0.698], ["N", 0.2459, 0.3309, 0.5003], ["O", 0.4921, 0.3994, 0.6288], ["O", 0.0637, 0.5215, 0.4925], ["O", 0.9683, 0.9601, 0.4899], ["O", 0.6973, 0.0357, 0.7261], ["O", 0.4245, 0.1397, 0.6584], ["O", 0.1172, 0.506, 0.5728], ["Al", 0.0948, 0.9105, 0.6013], ["O", 0.1328, 0.0219, 0.8777], ["O", 0.4383, 0.6333, 0.8015], ["O", 0.8009, 0.051, 0.5562], ["Hf", 0.2317, 0.4941, 0.7047], ["Hf", 0.3276, 0.0135, 0.7769], ["Al", 0.604, 0.1476, 0.7503], ["Hf", 0.5334, 0.8264, 0.6121], ["N", 0.2372, 0.5392, 0.9351], ["O", 0.6713, 0.2618, 0.5782], ["O", 0.6982, 0.729, 0.9019], ["O", 0.4684, 0.2168, 0.5473], ["O", 0.4986, 0.4387, 0.4959], ["N", 0.7795, 0.2348, 0.8959], ["Hf", 0.9667, 0.4889, 0.8338], ["Hf", 0.2843, 0.9118, 0.8781], ["O", 0.0133, 0.2554, 0.9477], ["O", 0.209, 0.7886, 0.9106], ["N", 0.8473, 0.2494, 0.7239], ["O", 0.9854, 0.1216, 0.8277], ["O", 0.2859, 0.2861, 0.886], ["Hf", 0.4369, 0.1641, 0.8985], ["Hf", 0.7354, 0.615, 0.6099], ["O", 0.3332, 0.0259, 0.9335], ["O", 0.0748, 0.336, 0.7351], ["O", 0.5111, 0.332, 0.8788], ["O", 0.738, 0.5039, 0.9505], ["Al", 0.6841, 0.5669, 0.903], ["Al", 0.533, 0.736, 0.9039], ["Hf", 0.5433, 0.39, 0.5587], ["O", 0.5218, 0.5748, 0.8997], ["O", 0.6067, 0.9887, 0.5937], ["Al", 0.4779, 0.5123, 0.7733], ["O", 0.6283, 0.6191, 0.4615], ["O", 0.6776, 0.8596, 0.6608], ["O", 0.0302, 0.7662, 0.7295], ["Al", 0.4184, 0.7826, 0.81], ["O", 0.9046, 0.587, 0.5776], ["O", 0.3616, 0.9157, 0.6028], ["Al", 0.7208, 0.0818, 0.8995], ["Hf", 0.2443, 0.5057, 0.5261], ["O", 0.8033, 0.9634, 0.8745], ["O", 0.2186, 0.2395, 0.5921], ["O", 0.8218, 0.3931, 0.6368], ["Al", 0.8082, 0.8438, 0.9166], ["O", 0.5488, 0.9998, 0.4971], ["O", 0.1511, 0.012, 0.6439], ["O", 0.8047, 0.1291, 0.6411], ["O", 0.5146, 0.7666, 0.9571], ["O", 0.3376, 0.0824, 0.8445], ["Al", 0.0723, 0.1942, 0.6022], ["O", 0.5833, 0.1021, 0.8728], ["N", 0.3947, 0.3857, 0.9718], ["N", 0.8837, 0.3886, 0.4794], ["Hf", 0.6717, 0.3093, 0.8495], ["N", 0.2336, 0.9987, 0.7193], ["O", 0.2666, 0.6756, 0.4988], ["O", 0.1054, 0.6173, 0.8444], ["O", 0.6774, 0.5024, 0.5648]]}, "definitions": "The barrier for holes is the channel's valence edge less the insulator's, and that for electrons is the insulator's conduction edge less the channel's. By our own rule, the glass's valence edge passes over one filled level for every 20 anions, which in oxides usually puts it 0.2 to 0.7 eV under the highest, and with nitrogen can put it further. Its conduction edge passes over up to as many empty levels that are spread over fewer than ten atoms.", "run_times": ["r²SCAN and HSE06 on the channel's crystal in our DFT code (8 atoms): 40 s on 16 vCPUs (AMD EPYC).", "melt, quench and vibrations of the glass with PET-MAD, 6 runs (110 atoms): 923 to 3,833 s each on 4 vCPUs (AMD EPYC, Intel Xeon).", "r²SCAN relaxation of the glass in our DFT code, 6 runs (110 atoms): 188 to 719 s each on 16 vCPUs (AMD EPYC, Intel Xeon).", "levels of the glass in our DFT code, once with HSE06 and twice with dielectric-dependent PBE0, 6 runs (110 atoms): 466 to 1,047 s each on 16 vCPUs (AMD EPYC, Intel Xeon).", "melt and quench of the insulator on the channel with PET-MAD, 10 runs (225 atoms): 589 to 947 s each on 16 vCPUs (AMD EPYC, Intel Xeon).", "r²SCAN relaxation of the stack in our DFT code, 10 runs (225 atoms): 193 to 536 s each on 16 vCPUs (AMD EPYC, Intel Xeon)."]}